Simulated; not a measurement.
{"formula": "Pt3Ge2Si2", "space_group": "C2/m", "property": "optical response and colour of a metal", "method": {"name": "r²SCAN", "program": "dft", "known_error": "In our tests on 21 metals, its reflectance near 633 nm missed the measured one by 4 percentage points in the median, but by 19 to 28 in copper, TiN and AuAl₂, and in an earlier test by 38 in VN."}, "notes": ["The spectrum is that of independent particles, without local fields or spin–orbit coupling. The free electrons' damping isn't calculated, but taken as 0.1 eV. The transitions between bands are smeared by 0.1 eV, and their lifetimes, which would smooth peaks and dips, are left out.", "A reflectance is a flat surface's at normal incidence, and the colour is that of its mirror reflection in daylight. They and ε are means over polarisations. The film is free-standing and has that mean ε, and the sunlight is AM1.5G. The sphere is far smaller than the wavelength, and a value for a range is a mean over photon energy.", "The lowest plasmon is taken as the first energy at which ε₁ rises through zero with an ε₂ under 2, or under 5 if that zero is sharp. The strongest peak of energy loss can lie far higher. Over 8 eV ε₁ often grazes zero, so the plasmon can be many eV wide, and another zero could have counted. Its energy hasn't been tested against measurement."], "values": {"unscreened_plasma_energy_of_free_electrons_eV": 4.81, "least_unscreened_plasma_energy_over_polarisations_eV": 3.56, "polarisation_of_plasmon_and_onset": "in the direction in which the crystal conducts best", "lowest_plasmon_eV": 20.11, "interband_onset_eV": null, "reflectance_percent": {"450 nm": 49, "550 nm": 55, "633 nm": 55, "650 nm": 54}, "permittivity_at_633_nm": {"ε1": 2.1, "ε2": 22}, "interband_ε2": {"0.5 eV": 43, "0.75 eV": 30, "1 eV": 29, "1.25 eV": 24, "1.5 eV": 21, "2 eV": 21, "3 eV": 13, "5 eV": 8.7}, "colour_CIELAB": {"L*": 79, "a*": -2, "b*": 5, "C*": 5}, "sunlight_absorbed_by_an_opaque_piece_percent": 43, "daylight_through_a_10_nm_film_percent": 23, "width_of_hyperbolic_range_eV": 0.0, "absorption_of_a_small_sphere_in_water_um2_per_um3": {"400 to 700 nm": 15, "700 to 1350 nm": 5.4}, "mean_interband_ε2_from_800_to_2500_nm": 29}, "structure": {"cell": {"a": 12.292, "b": 3.781, "c": 5.123, "beta": 102.46}, "sites": [["Pt", "2a", 0, 0, 0], ["Pt", "4i", 0.1975, 0, 0.7856], ["Ge", "4i", 0.4483, 0, 0.2722], ["Si", "4i", 0.1877, 0, 0.3088]], "relaxed_in": "r²SCAN", "starting_structure": "a calculated one from the Alexandria database"}, "ground_state": {"method": "r²SCAN", "program": "dft", "energy_above_hull_meV_per_atom": 67, "magnetic_order": "none"}, "notes_on_the_results": {"notes": ["The free electrons' plasma energy is 4.81 eV (6.2 along b, 4.3 at 40° from c and 3.6 at 27° from a). The plasmon is given for light polarised in the direction in which the crystal conducts best. That polarisation's ε₁ first rises through zero at 3.27 eV, but with an ε₂ of 13 that is too damped to count as a plasmon. The lowest zero that is sharp, or has little loss, is the plasmon at 20.11 eV.", "For light polarised in the direction in which the crystal conducts best, the ε₂ of the transitions between bands is already over 1 at 0.3 eV, the lowest energy that is looked at, so no onset is given. A clear window, in which it stays under 1 just above the plasmon, is looked for only where the plasmon lies under 5 eV.", "At 633 nm, by axis, ε is −3.8 + 23i along b, −0.64 + 24i at 29° from a and 11 + 19i at 16° from c. Depending on the polarisation, the reflectance runs from 48 to 59%, a contrast of 11 points.", "The absorption of a small sphere of it in water has no strong, clear peak between 0.5 and 5 eV, but rises to 52 μm² per μm³ by 5 eV. The sphere's plasmon needs ε₁ near −3.5 and a small ε₂.", "From 0.80 eV to 6.44 eV, ε₁ is negative for one polarisation and positive for another. But to count as hyperbolic it has to be larger in size than ε₂ in both, and no such range is 0.05 eV wide. Within that stretch it comes nearest at 2.52 eV, where ε is −4.8 + 15i at 37° from a and 5.9 + 19i at 25° from c."]}, "run_times": {"this_property": ["r²SCAN single point with independent-particle optics (7 atoms, 540 k-points, 270-point k-mesh for the optics, 97 bands, k·p interpolation between the k-points): 77 s on 4 vCPUs (Intel Xeon)."]}}